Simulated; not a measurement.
{"molecule": "RhH(PF3)3", "what": "How hydridotris(trifluorophosphine)rhodium ionises, takes up an electron and breaks into ions, in the gas", "formula": "HF9P3Rh", "ligands": {"PF3": "trifluorophosphine"}, "about": "Each species is calculated as one molecule in vacuum, in its lowest form found. Molecules are chosen to fill series, and some have never been made.", "series": ["The ions of MH(PF3)3, in the gas", "The ions of RhH(PF3)ₙ, in the gas", "Ions by the loss of H from MH(PF3)3, in the gas", "Ions by the loss of H from RhH(PF3)ₙ, in the gas", "Ions by the loss of PF3 from MH(PF3)3, in the gas", "Ions by the loss of PF3 from RhH(PF3)ₙ, in the gas"], "method": {"program": "PySCF 2.15.1, with density fitting. Our own code converges most of its orbitals, by direct minimisation, moves the atoms, and does some of its sums in a faster order.", "structures": "Relaxed in ωB97X-D3(BJ) and def2-TZVP (def2-SVP on C and H past 12 atoms), with core potentials beyond Kr, and with diffuse s and p functions for an anion. Differences of its forces gave the harmonic vibrations. Hirshfeld's charges and spins rest on spherical, spin-restricted Hartree–Fock atoms in their ground configurations, with fractional fillings.", "search": "A neutral's shapes, conformers and spins were searched with the learned potential OrbMol-v2, and then with DFT. Each ion was relaxed in its likely spins, first in def2-SVP, from the neutral's structure, from forms that the potential proposed and, with up to 8 atoms, from stretched and bent ones. It's the lowest form that any start reached, even if its bonds changed. Other isomers weren't searched for, and may lie lower.", "energies": "Differences of single points on those structures, with all electrons and scalar relativity (X2C), in x2c-TZVPPall with diffuse s, p and d functions (on H, x2c-TZVPall with a diffuse s). Each electronic state is the lowest found in ωB97X-D3(BJ), and the other methods start from it. Open shells are unrestricted, and so is a singlet where that was found to lower it. The main method is ωB97M-V, whose VV10 term is added after convergence, and B2GP-PLYP is a double hybrid. Each species has the spin that is lowest in ωB97M-V, unless all three other functionals put another lower. PBE0, and r²SCAN more so, tend to spread a hole or an extra electron too widely, which makes such ions too stable. An anion counts only if it holds its electron, in ωB97M-V and at its own structure, since the energy of one that doesn't depends on the basis.", "shared_terms": "Every method's value includes the same spin–orbit shift, from two-component X2C with Boettger's screening, in a split-valence basis, with 30% exact and 70% non-collinear Slater exchange, whose spin part is scaled where a transition metal's spin would otherwise change. In tests that scaling itself lowered a state by up to 0.14 eV (2% of an ionisation energy), and which states had it isn't recorded. The shift can also miss much of a degenerate level's lowering, which matters most in small radicals of heavy metals. Adiabatic values and thresholds are for 0 K, with the same unscaled zero-point energies. Vertical ones have none. An affinity is positive where the anion lies below the neutral.", "neutrals_whose_search_was_refined_in_PBE0-D3(BJ)_in_dft": ["RhH(PF3)3", "RhH(PF3)2", "PF3"]}, "checks_against_measurements": ["On 24 measured vertical ionisation energies of transition metals' compounds (d⁰ and d¹⁰ halides and oxides, metallocenes and two carbonyls), ωB97M-V is off by a mean of 0.22 eV (2.3%), which passes the limit of 5% that was set beforehand, as do its trends. It had no case like this one, so this counts as unchecked.", "On 23 measured adiabatic ionisation energies of transition metals' compounds (small oxides, carbonyls, Cp compounds and three monofluorides), ωB97M-V is off by a mean of 0.22 eV (2.9%), which passes the limit of 5% that was set beforehand, as do its trends. It had no case like this one, so this counts as unchecked.", "On 36 measured adiabatic electron affinities of transition metals' compounds (mostly oxides and carbonyls, with only two halides), ωB97M-V is off by a mean of 0.20 eV (9.8%), which passes the limit of 12% that was set beforehand, as do its trends. It had no case like this one, so this counts as unchecked.", "On 14 measured vertical detachment energies (two thirds of them of metal halides' closed-shell anions), ωB97M-V is off by a mean of 0.13 eV (2.7%), but that is too few to judge. It gave no value for 1 more. Its mean signed error is -2.0%, and its largest is 0.22 eV. Its differences between related molecules are 17% off, and 5 of the 5 that are clearly not zero have the right sign. The other methods' mean errors are PBE0-D3(BJ) 11.1% on 14, r²SCAN-D4 15.0% on 14, B2GP-PLYP-D3(BJ) 5.4% on 14, CCSD(T) 1.2% on 14.", "On 16 measured thresholds of dissociative ionisation (of halomethanes, three hydrides and three carbonyls), ωB97M-V is off by a mean of 0.25 eV (2.1%), which passes the limit of 3% that was set beforehand, as do its trends. It had no case like this one, so this counts as unchecked.", "Vertical affinities and the other thresholds have no check of their own."], "check_of_the_search": "120 of these molecules, of up to 25 atoms, were drawn at random and calculated again from other starts, with twice the search. Of 63 main-group ones, 59 kept their ionisation energies and adiabatic affinity within 0.05 eV (about 0.5% of an ionisation energy), and in 1 a value changed by over 0.2 eV or only one search found the ion. Of 57 with a transition metal, 54 kept their ionisation energies and adiabatic affinity within 0.05 eV (about 0.5% of an ionisation energy), and in none a value changed by over 0.2 eV or only one search found the ion.", "check_in_a_second_code": "Psi4 1.11 repeated ωB97M-V's single points for 56 small molecules drawn at random, from its own first guess and with no search for the electronic state. Of 99 adiabatic ionisation energies and affinities, 88 agree within 0.02 eV (about 0.2% of an ionisation energy, or 1% of an affinity), and 9 differ by over 0.1 eV. In 8 of those Psi4's total energies are the higher, as they would be if it stopped in a higher state. The median difference is 0.3 meV. ", "ionisation": {"vertical_ionisation_energy": {"eV": {"ωB97M-V": 8.84, "PBE0-D3(BJ)": 8.79, "r²SCAN-D4": 8.78, "B2GP-PLYP-D3(BJ)": 9.14}, "agreement": "They agree on its sign, and span 0.36 eV (4% of ωB97M-V's).", "of_which_eV": {"spin–orbit": -0.02}}, "adiabatic_ionisation_energy": {"eV": {"ωB97M-V": 8.31, "PBE0-D3(BJ)": 8.3, "r²SCAN-D4": 8.36, "B2GP-PLYP-D3(BJ)": 8.63}, "agreement": "They agree on its sign, and span 0.33 eV (4% of ωB97M-V's).", "of_which_eV": {"zero-point": 0.04, "spin–orbit": -0.02}}, "the_ion's_relaxation_from_the_neutral's_structure_in_ωB97M-V_eV": -0.56, "the_orbital_that_is_emptied_in_ωB97M-V": {"percent_on": {"Rh 4d": 80, "Rh 5s": 12}, "rms_radius_Å": 1.2, "without_that_electron_it_is_a": "doublet"}}, "attachment": {"vertical_electron_affinity": {"eV": {"ωB97M-V": 0.98, "PBE0-D3(BJ)": 1.08, "r²SCAN-D4": 1.11, "B2GP-PLYP-D3(BJ)": 1.08}, "agreement": "They agree on its sign, and span 0.13 eV (13% of ωB97M-V's).", "of_which_eV": {"spin–orbit": 0.0}}, "adiabatic_electron_affinity": {"eV": {"ωB97M-V": 1.94, "PBE0-D3(BJ)": 1.98, "r²SCAN-D4": 2.12, "B2GP-PLYP-D3(BJ)": 2.06}, "agreement": "They agree on its sign, and span 0.18 eV (9% of ωB97M-V's).", "of_which_eV": {"zero-point": 0.07, "spin–orbit": 0.0}}, "anion's_vertical_detachment_energy": {"eV": {"ωB97M-V": 3.04, "PBE0-D3(BJ)": 3.08, "r²SCAN-D4": 3.08, "B2GP-PLYP-D3(BJ)": 3.17}, "agreement": "They agree on its sign, and span 0.13 eV (4% of ωB97M-V's).", "of_which_eV": {"spin–orbit": 0.0}}, "the_ion's_relaxation_from_the_neutral's_structure_in_ωB97M-V_eV": -0.88, "the_extra_electron's_orbital_in_the_relaxed_anion_in_ωB97M-V": {"percent_on": {"P 3p": 29, "Rh 4d": 26, "H 1s": 22, "F 2p": 6, "Rh 5s": 5, "beyond the free atoms' filled and partly filled shells": 10}, "rms_radius_Å": 2.0, "without_that_electron_it_is_a": "singlet"}}, "breaking": {"a_threshold_is": "The least energy that an electron has to bring, for two parts at rest in their lowest forms. An ion can appear later than that, since no barrier or rate of breaking is calculated, and attachment happens only at the molecule's resonances, which aren't calculated either. A negative threshold means that the step gives out energy. To break a bond into neutrals or an ion pair, an electron usually has to excite the molecule first, which can take several eV more than the energy given. Only the breaks that are listed were calculated, and another, such as one within a ligand or the loss of H2 or HX, may need less.", "breaks": [{"parts": [{"species": "Rh(PF3)3", "name": "tris(trifluorophosphine)rhodium", "spins": {"Rh(PF3)3": "doublet", "Rh(PF3)3⁺": "singlet", "Rh(PF3)3⁻": "singlet"}, "in_ωB97M-V_eV": {"adiabatic ionisation energy": 7.32, "adiabatic electron affinity": 3.15}}, {"species": "H", "name": "hydrogen atom", "spins": {"H": "doublet", "H⁺": "singlet", "H⁻": "singlet"}, "in_ωB97M-V_eV": {"adiabatic ionisation energy": 13.45, "adiabatic electron affinity": 0.76}}], "thresholds": [{"bond dissociation energy at 0 K": "RhH(PF3)3 → Rh(PF3)3 + H", "eV": {"ωB97M-V": 3.17, "PBE0-D3(BJ)": 3.06, "r²SCAN-D4": 3.09, "B2GP-PLYP-D3(BJ)": 3.15}, "agreement": "They agree on its sign, and span 0.11 eV (3% of ωB97M-V's).", "of_which_eV": {"zero-point": -0.22, "spin–orbit": 0.0}}, {"dissociative ionisation": "e⁻ + RhH(PF3)3 → Rh(PF3)3⁺ + H + 2 e⁻", "eV": {"ωB97M-V": 10.48, "PBE0-D3(BJ)": 10.41, "r²SCAN-D4": 10.47, "B2GP-PLYP-D3(BJ)": 10.56}, "agreement": "They agree on its sign, and span 0.15 eV (1% of ωB97M-V's).", "of_which_eV": {"zero-point": -0.16, "spin–orbit": 0.0}, "dissociation_energy_of_RhH(PF3)3⁺_into_these_in_ωB97M-V_eV": 2.17}, {"dissociative ionisation": "e⁻ + RhH(PF3)3 → Rh(PF3)3 + H⁺ + 2 e⁻", "eV": {"ωB97M-V": 16.62, "PBE0-D3(BJ)": 16.69, "r²SCAN-D4": 16.7, "B2GP-PLYP-D3(BJ)": 16.73}, "agreement": "They agree on its sign, and span 0.11 eV (1% of ωB97M-V's).", "of_which_eV": {"zero-point": -0.22, "spin–orbit": 0.0}, "dissociation_energy_of_RhH(PF3)3⁺_into_these_in_ωB97M-V_eV": 8.31}, {"dissociative attachment": "e⁻ + RhH(PF3)3 → Rh(PF3)3⁻ + H", "eV": {"ωB97M-V": 0.02, "PBE0-D3(BJ)": -0.07, "r²SCAN-D4": -0.09, "B2GP-PLYP-D3(BJ)": -0.34}, "agreement": "They leave its sign open, as one is within 0.05 eV of zero, and span 0.36 eV.", "of_which_eV": {"zero-point": -0.26, "spin–orbit": 0.0}, "dissociation_energy_of_RhH(PF3)3⁻_into_these_in_ωB97M-V_eV": 1.96}, {"dissociative attachment": "e⁻ + RhH(PF3)3 → Rh(PF3)3 + H⁻", "eV": {"ωB97M-V": 2.41, "PBE0-D3(BJ)": 2.47, "r²SCAN-D4": 2.41, "B2GP-PLYP-D3(BJ)": 2.64}, "agreement": "They agree on its sign, and span 0.23 eV (10% of ωB97M-V's).", "of_which_eV": {"zero-point": -0.22, "spin–orbit": 0.0}, "dissociation_energy_of_RhH(PF3)3⁻_into_these_in_ωB97M-V_eV": 4.35}, {"ion pair": "e⁻ + RhH(PF3)3 → Rh(PF3)3⁺ + H⁻ + e⁻", "eV": {"ωB97M-V": 9.72, "PBE0-D3(BJ)": 9.82, "r²SCAN-D4": 9.79, "B2GP-PLYP-D3(BJ)": 10.05}, "agreement": "They agree on its sign, and span 0.33 eV (3% of ωB97M-V's).", "of_which_eV": {"zero-point": -0.16, "spin–orbit": 0.0}}]}, {"parts": [{"species": "RhH(PF3)2", "name": "hydridobis(trifluorophosphine)rhodium", "spins": {"RhH(PF3)2": "singlet", "RhH(PF3)2⁺": "doublet", "RhH(PF3)2⁻": "doublet"}, "in_ωB97M-V_eV": {"adiabatic ionisation energy": 7.92, "adiabatic electron affinity": 1.7}}, {"species": "PF3", "name": "phosphorus trifluoride", "spins": {"PF3": "singlet", "PF3⁺": "doublet", "PF3⁻": "doublet"}, "in_ωB97M-V_eV": {"adiabatic ionisation energy": 11.4, "adiabatic electron affinity": -0.36}}], "thresholds": [{"bond dissociation energy at 0 K": "RhH(PF3)3 → RhH(PF3)2 + PF3", "eV": {"ωB97M-V": 1.66, "PBE0-D3(BJ)": 1.79, "r²SCAN-D4": 1.85, "B2GP-PLYP-D3(BJ)": 1.88}, "agreement": "They agree on its sign, and span 0.22 eV (13% of ωB97M-V's).", "of_which_eV": {"zero-point": -0.06, "spin–orbit": 0.0}}, {"dissociative ionisation": "e⁻ + RhH(PF3)3 → RhH(PF3)2⁺ + PF3 + 2 e⁻", "eV": {"ωB97M-V": 9.57, "PBE0-D3(BJ)": 9.71, "r²SCAN-D4": 9.87, "B2GP-PLYP-D3(BJ)": 10.06}, "agreement": "They agree on its sign, and span 0.49 eV (5% of ωB97M-V's).", "of_which_eV": {"zero-point": -0.04, "spin–orbit": -0.02}, "dissociation_energy_of_RhH(PF3)3⁺_into_these_in_ωB97M-V_eV": 1.26}, {"dissociative ionisation": "e⁻ + RhH(PF3)3 → RhH(PF3)2 + PF3⁺ + 2 e⁻", "eV": {"ωB97M-V": 13.06, "PBE0-D3(BJ)": 12.97, "r²SCAN-D4": 12.88, "B2GP-PLYP-D3(BJ)": 13.13}, "agreement": "They agree on its sign, and span 0.25 eV (2% of ωB97M-V's).", "of_which_eV": {"zero-point": -0.03, "spin–orbit": 0.0}, "dissociation_energy_of_RhH(PF3)3⁺_into_these_in_ωB97M-V_eV": 4.74}, {"dissociative attachment": "e⁻ + RhH(PF3)3 → RhH(PF3)2⁻ + PF3", "eV": {"ωB97M-V": -0.04, "PBE0-D3(BJ)": 0.03, "r²SCAN-D4": -0.04, "B2GP-PLYP-D3(BJ)": 0.05}, "agreement": "They leave its sign open, as one is within 0.05 eV of zero, and span 0.09 eV.", "of_which_eV": {"zero-point": -0.14, "spin–orbit": 0.0}, "dissociation_energy_of_RhH(PF3)3⁻_into_these_in_ωB97M-V_eV": 1.9}, {"dissociative attachment": "e⁻ + RhH(PF3)3 → RhH(PF3)2 + PF3⁻", "eV": {"ωB97M-V": 2.02, "PBE0-D3(BJ)": 2.0, "r²SCAN-D4": 2.02, "B2GP-PLYP-D3(BJ)": 2.22}, "agreement": "They agree on its sign, and span 0.22 eV (11% of ωB97M-V's).", "of_which_eV": {"zero-point": -0.14, "spin–orbit": 0.0}, "dissociation_energy_of_RhH(PF3)3⁻_into_these_in_ωB97M-V_eV": 3.96}, {"ion pair": "e⁻ + RhH(PF3)3 → RhH(PF3)2⁺ + PF3⁻ + e⁻", "eV": {"ωB97M-V": 9.94, "PBE0-D3(BJ)": 9.92, "r²SCAN-D4": 10.04, "B2GP-PLYP-D3(BJ)": 10.4}, "agreement": "They agree on its sign, and span 0.48 eV (5% of ωB97M-V's).", "of_which_eV": {"zero-point": -0.13, "spin–orbit": -0.02}}]}], "notes": ["In ωB97M-V the lowest dissociative ionisation here is e⁻ + RhH(PF3)3 → RhH(PF3)2⁺ + PF3 + 2 e⁻, at 9.57 eV. It's the lowest in the other methods too.", "In ωB97M-V the lowest dissociative attachment here is e⁻ + RhH(PF3)3 → RhH(PF3)2⁻ + PF3, at -0.04 eV. Another is lower in PBE0-D3(BJ), r²SCAN-D4 and B2GP-PLYP-D3(BJ)."]}, "structures": [{"species": "RhH(PF3)3", "spin": "singlet", "in_ωB97X-D3(BJ)": {"parts": [{"part": "Rh", "count": 1, "Hirshfeld_charge_e": -0.06}, {"part": "H", "count": 1, "distances_Å": {"Rh–H": 1.617}, "Hirshfeld_charge_e": -0.08}, {"part": "PF3", "count": 2, "distances_Å": {"Rh–P": 2.193}, "Hirshfeld_charge_e": 0.06}, {"part": "PF3", "count": 1, "distances_Å": {"Rh–P": 2.198}, "Hirshfeld_charge_e": 0.02}], "angles_degrees": {"H–Rh–P": [78, 79, 178], "P–Rh–P": [100, 103, 156]}, "zero_point_energy_eV": 1.079, "atoms_Å": "Rh 0.000 0.000 0.000; H 0.402 -1.187 1.021; F -2.252 -0.812 2.130; P -1.345 0.373 1.691; F -0.697 0.719 3.063; F -2.437 1.488 1.670; F 0.995 -2.670 -1.469; P 1.364 -1.176 -1.247; F 1.669 -0.804 -2.734; F 2.830 -1.347 -0.754; F -0.994 1.144 -2.869; P -0.556 1.572 -1.432; F -1.730 2.557 -1.129; F 0.522 2.631 -1.831"}}, {"species": "RhH(PF3)3⁺", "spin": "doublet", "⟨S²⟩_in_ωB97M-V": 0.75, "starts_relaxed": {"by the learned potential": 22, "by DFT": 3}, "in_ωB97X-D3(BJ)": {"parts": [{"part": "Rh", "count": 1, "Hirshfeld_charge_e": 0.27, "Hirshfeld_spin": 0.95}, {"part": "H", "count": 1, "distances_Å": {"Rh–H": 1.584}, "Hirshfeld_charge_e": -0.04, "Hirshfeld_spin": 0.0}, {"part": "PF3", "count": 2, "distances_Å": {"Rh–P": 2.279}, "Hirshfeld_charge_e": 0.28, "Hirshfeld_spin": 0.02}, {"part": "PF3", "count": 1, "distances_Å": {"Rh–P": 2.345}, "Hirshfeld_charge_e": 0.23, "Hirshfeld_spin": 0.01}], "angles_degrees": {"H–Rh–P": [80, 179], "P–Rh–P": [99, 102, 160]}, "zero_point_energy_eV": 1.118, "atoms_Å": "Rh 0.000 0.000 0.000; H 0.336 -1.214 0.960; F -2.366 -0.577 2.114; P -1.327 0.502 1.783; F -0.576 0.672 3.109; F -2.200 1.769 1.762; F 1.110 -2.574 -1.612; P 1.496 -1.124 -1.296; F 1.837 -0.588 -2.699; F 2.892 -1.269 -0.678; F -1.147 1.373 -2.784; P -0.471 1.773 -1.460; F -1.394 2.909 -0.982; F 0.749 2.570 -1.958"}}, {"species": "RhH(PF3)3⁻", "spin": "doublet", "⟨S²⟩_in_ωB97M-V": 0.75, "starts_relaxed": {"by the learned potential": 19, "by DFT": 3}, "in_ωB97X-D3(BJ)": {"parts": [{"part": "Rh", "count": 1, "Hirshfeld_charge_e": -0.12, "Hirshfeld_spin": 0.52}, {"part": "H", "count": 1, "distances_Å": {"Rh–H": 1.597}, "Hirshfeld_charge_e": -0.1, "Hirshfeld_spin": 0.09}, {"part": "PF3", "count": 3, "distances_Å": {"Rh–P": 2.163}, "Hirshfeld_charge_e": -0.26, "Hirshfeld_spin": 0.13}], "angles_degrees": {"H–Rh–P": [89], "P–Rh–P": [120]}, "zero_point_energy_eV": 1.007, "atoms_Å": "Rh 0.000 0.000 0.000; H -1.357 0.148 0.829; F -0.344 3.205 0.524; P 0.612 1.947 0.716; F 0.838 2.203 2.272; F 1.939 2.714 0.260; F 0.426 -1.718 2.741; P 0.472 -1.769 1.151; F -0.435 -3.074 1.044; F 1.858 -2.563 1.080; F -2.317 -1.281 -1.906; P -1.171 -0.180 -1.809; F -0.571 -0.480 -3.261; F -2.107 1.014 -2.296"}}], "run_times": ["ωB97X-D3(BJ) relaxations of a neutral species, with its vibrations, and its single points in four functionals and with spin–orbit coupling, and its ions at that structure, its Hartree–Fock orbitals and its dipole in small fields, in PySCF, 2 runs (13 to 14 atoms): 2,380 to 2,824 s each on 16 vCPUs (AMD EPYC, Intel Xeon).", "search over the ions' shapes, conformers and spins, with the learned potential OrbMol-v2, 4 runs (4 to 14 atoms): 19 to 48 s each on 4 vCPUs (AMD EPYC).", "ωB97X-D3(BJ) relaxations of a cation, with its vibrations, and its single points in four functionals and with spin–orbit coupling, in PySCF, 2 runs (13 to 14 atoms): 1,867 to 2,788 s each on 16 vCPUs (AMD EPYC, Intel Xeon).", "ωB97X-D3(BJ) relaxations of an anion, with its vibrations, and its single points in four functionals and with spin–orbit coupling, in PySCF, 2 runs (13 to 14 atoms): 2,353 to 2,880 s each on 16 vCPUs (AMD EPYC).", "search over shapes, conformers and spins, with the learned potential OrbMol-v2 (13 atoms): 26 s on 4 vCPUs (AMD EPYC).", "ωB97X-D3(BJ) relaxations of a neutral species, with its vibrations, and its single points in four functionals and with spin–orbit coupling, and its ions at that structure, its Hartree–Fock orbitals and its dipole in small fields, in PySCF, 2 runs (1 to 4 atoms): 6 to 63 s each on 4 vCPUs (AMD EPYC).", "ωB97X-D3(BJ) relaxations of a cation, with its vibrations, and its single points in four functionals and with spin–orbit coupling, in PySCF, 2 runs (1 to 4 atoms): 4 to 135 s each on 4 vCPUs (AMD EPYC).", "ωB97X-D3(BJ) relaxations of an anion, with its vibrations, and its single points in four functionals and with spin–orbit coupling, in PySCF, 2 runs (1 to 4 atoms): 4 to 226 s each on 4 vCPUs (AMD EPYC).", "ωB97X-D3(BJ) relaxations of a neutral species, with its vibrations, and its single points in four functionals and with spin–orbit coupling, and its ions at that structure, its Hartree–Fock orbitals and its dipole in small fields, in PySCF (10 atoms): 1,087 s on 8 vCPUs (AMD EPYC).", "ωB97X-D3(BJ) relaxations of a cation, with its vibrations, and its single points in four functionals and with spin–orbit coupling, in PySCF (10 atoms): 1,376 s on 8 vCPUs (AMD EPYC).", "ωB97X-D3(BJ) relaxations of an anion, with its vibrations, and its single points in four functionals and with spin–orbit coupling, in PySCF (10 atoms): 2,227 s on 8 vCPUs (AMD EPYC)."]}